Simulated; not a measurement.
{"formula": "AgInAl4Te8", "space_group": "C2", "property": "relaxed structure and formation energy", "method": {"name": "r²SCAN+rVV10", "program": "dft", "known_error": "On compounds with a large volume per atom in our tests, it missed measured formation enthalpies by 0.06 eV per atom and volumes by 1.7% on average. Its competing phases and elements may have used any of our builds. Put on one zero, their energies agreed within 0.13 meV per atom in nine of ten, but about one magnetic run in fifty ended in another state."}, "notes": ["A learned potential took the relaxation's first steps, and DFT finished it. No distortion of lower symmetry was looked for, except any that an order of spins or orbitals brings, so the crystal may be unstable against one.", "The values with spin–orbit coupling rest on a further run, with no atom moved. All the others leave it out.", "The hull is built from a list of measured and predicted phases of these elements, in the same method. Most of those were relaxed by a learned potential and then loosely by DFT, which in a few left the potential's cell as it was.", "In our tests the cohesive energies of 22 transition metals missed by 0.4 eV per atom on average, and a compound carries its elements' errors in proportion.", "A label such as Al1 counts that element's sites, in the structure's order.", "The formation energy is relative to fcc Ag, fcc In, fcc Al and trigonal Te.", "Our list of phases has no other structure of this formula, so none was compared.", "The relaxed crystal is itself among the listed phases, one from the Materials Project.", "r²SCAN+rVV10 puts Cu's and Ag's filled d levels too high, so such a compound's gap is typically 0.6 to 1.1 eV too narrow, and can close.", "With spin–orbit coupling a gap in r²SCAN+rVV10 is usually too narrow, so it needn't be nearer the real one than the gap without."], "structure": {"cell": {"a": 8.695, "b": 11.82, "c": 8.694, "beta": 90.23}, "sites": [["Ag", "2a", 0, 0, 0], ["In", "2b", 0, 0.5066, 0.5], ["Al", "2a", 0, 0.5156, 0], ["Al", "2b", 0, 0.9905, 0.5], ["Al", "4c", 0.2397, 0.7537, 0.2458], ["Te", "4c", 0.007, 0.3678, 0.2355], ["Te", "4c", 0.0167, 0.8642, 0.7416], ["Te", "4c", 0.2315, 0.1399, 0.4889], ["Te", "4c", 0.2447, 0.6399, 0.9903]], "relaxed_in": "r²SCAN+rVV10", "before_relaxation": {"source": "a calculated one from the Materials Project", "space_group": "C2", "cell": {"a": 8.859, "b": 11.862, "c": 8.911, "beta": 90.23}, "sites": [["Ag", "2a", 0, 0, 0], ["In", "2b", 0, 0.5015, 0.5], ["Al", "2a", 0, 0.5107, 0], ["Al", "2b", 0, 0.9886, 0.5], ["Al", "4c", 0.2396, 0.7504, 0.2468], ["Te", "4c", 0.006, 0.3627, 0.2349], ["Te", "4c", 0.0121, 0.8638, 0.7415], ["Te", "4c", 0.2323, 0.1373, 0.4911], ["Te", "4c", 0.2421, 0.6367, 0.9942]]}}, "values": {"formation_energy_eV_per_atom": -0.478, "energy_above_hull_meV_per_atom": 0, "cohesive_energy_eV_per_atom": 3.39, "band_gap_eV": 0.82, "gap_is_direct": false, "least_direct_gap_eV": 0.84, "density_g_per_cm3": 5.02, "volume_Å3_per_atom": 31.91, "magnetic_order": "none", "formation_energy_with_spin_orbit_eV_per_atom": -0.469, "band_gap_with_spin_orbit_eV": 0.67, "least_direct_gap_with_spin_orbit_eV": 0.69, "dimensions_of_bonding": 3, "is_polar": true, "nearest_neighbours_Å": {"Al–Te": 2.58, "Ag–Te": 2.77, "In–Te": 2.82}, "neighbours": {"Ag": "4 Te at 2.77 Å [AgTe₄ tetrahedron]", "In": "4 Te (2 at 2.82 and 2 at 2.83 Å) [InTe₄ tetrahedron]", "Al1, Al2 and Al3": "4 Te at 2.58 to 2.69 Å [AlTe₄ tetrahedron, angles 98 to 120°]", "Te1 and Te3": "2 Al at 2.68 to 2.69 Å and 1 In at 2.82 to 2.83 Å", "Te2 and Te4": "2 Al at 2.58 to 2.60 Å and 1 Ag at 2.77 Å"}, "lowest_mixture_of_other_formulas": [{"formula": "Al2Te3", "space_group": "P2_1/c", "share_of_atoms": 0.571, "formation_energy_eV_per_atom": -0.526, "structure_is_from": "the Materials Project"}, {"formula": "AgAlTe2", "space_group": "I-42d", "share_of_atoms": 0.229, "formation_energy_eV_per_atom": -0.398, "structure_is_from": "the Materials Project"}, {"formula": "AgIn5Te8", "space_group": "C2", "share_of_atoms": 0.2, "formation_energy_eV_per_atom": -0.401, "structure_is_from": "the Materials Project"}], "energy_above_that_mixture_meV_per_atom": -6}, "notes_on_the_results": {"notes": ["Through its 4 Te, Ag shares corners with 8 Al. Through its 4 Te, In shares corners with 8 Al. Through its 4 Te, each Al shares corners with 2 Ag, 2 In and 4 Al (Al–Te–Al 104 to 112°).", "No moments survive from a start with parallel spins.", "The band gap is indirect, from Γ to the zone-boundary point k = (0, 1, 0). The least direct gap lies at Γ. Here k is in the reciprocal axes of the conventional cell."]}, "run_times": {"relaxation_and_ground_state": ["r²SCAN+rVV10 single point, 3 runs (14 atoms): from 10 s (3×3×3 k-mesh, spin-polarised) to 17 s (128 k-points) on 16 vCPUs (AMD EPYC), summing to 41 s.", "r²SCAN+rVV10 single point (14 atoms, 30 k-points): 24 s on 4 vCPUs (AMD EPYC).", "r²SCAN+rVV10 relaxation (14 atoms, 45 k-points, 6 steps): 19 s on 16 vCPUs (AMD EPYC).", "r²SCAN+rVV10 single point with band energies, 2 runs (14 atoms, 63 k-points): 12 s (bands at 10 k-points) and 32 s (bands at 105 k-points) on 16 vCPUs (AMD EPYC).", "r²SCAN+rVV10+SOC single point with band energies, 2 runs (14 atoms, 30 k-points): 32 s (bands at 11 k-points) and 51 s (with a search for the band edges over many further k-points) on 16 vCPUs (AMD EPYC).", "Together these used 51 vCPU-minutes."]}}